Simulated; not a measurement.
{"formula": "MgZn4Se5", "space_group": "P3m1", "property": "electric field gradients and quadrupole couplings", "method": {"name": "r²SCAN", "program": "dft", "known_error": "In our tests on 74 crystals, 83 quadrupole couplings of various elements lay typically 10% from the measured ones, and within 25% four times in five, though small ones can be far off."}, "notes": ["The gradients are for atoms at rest. Vzz is the tensor's principal value of largest size. A coupling is the size of eQVzz/h, for the isotope's tabulated quadrupole moment Q (Stone, IAEA, INDC(NDS)-0833, 2021). A site's number counts its element's sites in the structure's order.", "The remaining notes are on the crystal's structure and ground state.", "The gap in r²SCAN is typically 20 to 30% too narrow, by our tests."], "values": {"sites": {"Mg1": {"Vzz_1e21_V_per_m2": 0.112, "asymmetry": 0.0, "isotope": "25Mg", "quadrupole_coupling_size_MHz": 0.54, "highest_NQR_line_MHz": 0.162}, "Mg2": {"Vzz_1e21_V_per_m2": 0.104, "asymmetry": 0.0, "isotope": "25Mg", "quadrupole_coupling_size_MHz": 0.502, "highest_NQR_line_MHz": 0.151}, "Zn1": {"Vzz_1e21_V_per_m2": -0.162, "asymmetry": 0.0, "Vzz_axis": "along c (towards a neighbouring Se)", "isotope": "67Zn", "quadrupole_coupling_size_MHz": 0.478, "highest_NQR_line_MHz": 0.143}, "Zn2": {"Vzz_1e21_V_per_m2": -0.143, "asymmetry": 0.0, "Vzz_axis": "along c (towards a neighbouring Se)", "isotope": "67Zn", "quadrupole_coupling_size_MHz": 0.423, "highest_NQR_line_MHz": 0.127}, "Zn3": {"Vzz_1e21_V_per_m2": -0.133, "asymmetry": 0.0, "Vzz_axis": "along c (towards a neighbouring Se)", "isotope": "67Zn", "quadrupole_coupling_size_MHz": 0.393, "highest_NQR_line_MHz": 0.118}, "Zn4": {"Vzz_1e21_V_per_m2": -0.182, "asymmetry": 0.0, "Vzz_axis": "along c (towards a neighbouring Se)", "isotope": "67Zn", "quadrupole_coupling_size_MHz": 0.536, "highest_NQR_line_MHz": 0.161}, "Zn5": {"Vzz_1e21_V_per_m2": 0.141, "asymmetry": 0.0, "Vzz_axis": "along c (towards a neighbouring Se)", "isotope": "67Zn", "quadrupole_coupling_size_MHz": 0.416, "highest_NQR_line_MHz": 0.125}, "Zn6": {"Vzz_1e21_V_per_m2": -0.144, "asymmetry": 0.0, "Vzz_axis": "along c (towards a neighbouring Se)", "isotope": "67Zn", "quadrupole_coupling_size_MHz": 0.426, "highest_NQR_line_MHz": 0.128}, "Zn7": {"Vzz_1e21_V_per_m2": -0.146, "asymmetry": 0.0, "Vzz_axis": "along c (towards a neighbouring Se)", "isotope": "67Zn", "quadrupole_coupling_size_MHz": 0.43, "highest_NQR_line_MHz": 0.129}, "Zn8": {"Vzz_1e21_V_per_m2": -0.46, "asymmetry": 0.0, "Vzz_axis": "along c (towards a neighbouring Se)", "isotope": "67Zn", "quadrupole_coupling_size_MHz": 1.35, "highest_NQR_line_MHz": 0.404}, "Se1": {"Vzz_1e21_V_per_m2": -7.1, "asymmetry": 0.0}, "Se2": {"Vzz_1e21_V_per_m2": -0.36, "asymmetry": 0.0}, "Se3": {"Vzz_1e21_V_per_m2": -0.27, "asymmetry": 0.0}, "Se4": {"Vzz_1e21_V_per_m2": -0.27, "asymmetry": 0.0}, "Se5": {"Vzz_1e21_V_per_m2": -7.01, "asymmetry": 0.0}, "Se6": {"Vzz_1e21_V_per_m2": 11.0, "asymmetry": 0.0}, "Se7": {"Vzz_1e21_V_per_m2": 10.9, "asymmetry": 0.0}, "Se8": {"Vzz_1e21_V_per_m2": -0.27, "asymmetry": 0.0}, "Se9": {"Vzz_1e21_V_per_m2": -0.27, "asymmetry": 0.0}, "Se10": {"Vzz_1e21_V_per_m2": -0.25, "asymmetry": 0.0}}}, "structure": {"cell": {"a": 4.038, "c": 33.209}, "sites": [["Mg", "1a", 0, 0, 0], ["Mg", "1a", 0, 0, 0.2048], ["Zn", "1a", 0, 0, 0.4056], ["Zn", "1a", 0, 0, 0.6024], ["Zn", "1a", 0, 0, 0.7991], ["Zn", "1b", "1/3", "2/3", 0.1023], ["Zn", "1b", "1/3", "2/3", 0.3072], ["Zn", "1b", "1/3", "2/3", 0.504], ["Zn", "1b", "1/3", "2/3", 0.7008], ["Zn", "1b", "1/3", "2/3", 0.8974], ["Se", "1a", 0, 0, 0.1271], ["Se", "1a", 0, 0, 0.3315], ["Se", "1a", 0, 0, 0.5283], ["Se", "1a", 0, 0, 0.7251], ["Se", "1a", 0, 0, 0.9222], ["Se", "1b", "1/3", "2/3", 0.0285], ["Se", "1b", "1/3", "2/3", 0.2334], ["Se", "1b", "1/3", "2/3", 0.4299], ["Se", "1b", "1/3", "2/3", 0.6267], ["Se", "1b", "1/3", "2/3", 0.8234]], "relaxed_in": "r²SCAN", "starting_structure": "a calculated one from the Alexandria database"}, "ground_state": {"method": "r²SCAN", "program": "dft", "energy_above_hull_meV_per_atom": 14, "magnetic_order": "none"}, "run_times": {"this_property": ["r²SCAN single point with electric field gradients (20 atoms, 144 k-points): 19 s on 16 vCPUs (AMD EPYC)."]}}